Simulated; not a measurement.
{"formula": "AgNiS2", "space_group": "R-3m", "property": "electric field gradients and quadrupole couplings", "method": {"name": "r²SCAN", "program": "our DFT code", "known_error": "In our tests on 74 crystals, none a known magnet or with a U, 83 quadrupole couplings lay typically 10% from the measured ones, but small ones can be far off, and in four salts with nearly degenerate d orbitals Fe's Mössbauer splittings were mostly 1.6 to 3 times too large."}, "notes": ["The gradients are for atoms at rest. Vzz is the tensor's principal value of largest size. A coupling is the size of eQVzz/h, for the isotope's tabulated quadrupole moment Q (Stone, IAEA, INDC(NDS)-0833, 2021).", "The gradient at Ni is less sure than the known error says. In our repeats of gradients over 0.3 × 10²¹ V/m² that passed our other checks, our DFT code's and VASP's sizes differed by over a quarter at 17 of 48 sites of Ni and 12 of 44 of Ir, against 4% of all others.", "The gradients are those of the magnetic state, whose order, uneven filling of the orbitals or slight distortion can give a site a gradient or an asymmetry that the structure's symmetry forbids. Where it makes a site's atoms differ, the largest is given. An NQR line leaves out the hyperfine field of that order, which would split it.", "The remaining notes are on the crystal's structure and ground state.", "Without a U, r²SCAN can turn an insulating sulfide or selenide with moments into a metal, as r²SCAN did GaV₄S₈ in our tests, though most such metals had no gap in HSE06 either.", "r²SCAN can give a metal moments that are too large, or that the real one lacks, and can choose the wrong order."], "caution": "Some of these results are doubtful; see the notes after them.", "structure": {"cell": {"a": 3.388, "c": 21.485}, "sites": [["Ag", "3a", 0, 0, 0], ["Ni", "3b", 0, 0, 0.5], ["S", "6c", 0, 0, 0.1104]], "relaxed_in": "r²SCAN", "starting_structure": "a calculated one from the Alexandria database"}, "values": {"sites": {"Ag": {"Vzz_1e21_V_per_m2": -19.2, "asymmetry": 0.0}, "Ni": {"Vzz_1e21_V_per_m2": 2.23, "asymmetry": 0.0, "isotope": "61Ni", "quadrupole_coupling_size_MHz": 8.73, "highest_NQR_line_MHz": 4.37}, "S": {"Vzz_1e21_V_per_m2": 0.8, "asymmetry": 0.0, "Vzz_axis": "along c (towards a neighbouring Ag)", "isotope": "33S", "quadrupole_coupling_size_MHz": 1.34, "highest_NQR_line_MHz": 0.668}}}, "ground_state": {"method": "r²SCAN", "program": "our DFT code", "energy_above_hull_meV_per_atom": 43, "magnetic_order": "antiferromagnetic"}, "notes_on_the_results": {"notes": ["At S, a coarser mesh of k-points changes the gradient by 14%.", "By Löwdin's projections, S's p orbital along the axis of Vzz holds 1.56 electrons, and the two across it 1.55 each on average. These counts move charge from anions to cations, so they compare only between sites with like neighbours, and to about 0.03 electron. In our tests an imbalance of under 0.2 electron followed the gradient poorly.", "At Ag and Ni, a coarser mesh of k-points may change the gradient by up to a quarter, or by 0.04 × 10²¹ V/m² where it is small.", "The remaining notes are on the crystal's structure and ground state.", "The Ni ions lie on a symmetry axis and, by a rough count from the net moment, may have their d level partly filled, and no run started from a Jahn–Teller distortion that alternates from ion to ion. So r²SCAN could have missed a gap that needs such a distortion, or an order of the orbitals or charges."]}, "run_times": {"this_property": ["Our DFT code, r²SCAN single point with electric field gradients, 2 runs (8 atoms, spin-polarised): 44 s (1,600 k-points) and 47 s (3,125 k-points) on 16 vCPUs (Intel Xeon).", "Our DFT code, r²SCAN single point (8 atoms, 1,600 k-points, spin-polarised): 39 s on 16 vCPUs (Intel Xeon).", "Together these used 35 vCPU-minutes."]}}